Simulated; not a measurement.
{"formula": "CaVSiO5", "space_group": "C2/c", "property": "magnetic ground state among collinear orders", "method": {"name": "r²SCAN+U (U = 1 eV on V)", "program": "dft", "known_error": "On oxides and halides with a U in our tests, it told rightly whether a magnet has a net moment or is an antiferromagnet in 158 of 184, missed measured ordered moments by 0.3 μB on average, and gave an order to 10 of 11 that really have none. Its competing phases and elements may have used one too. Put on one zero, their energies agreed within 0.13 meV per atom in nine of ten, but about one magnetic run in fifty ended in another state."}, "notes": ["The moments are spins alone, and a site's is that within a sphere whose radius is about 0.4 of its atom's shortest bond.", "A label such as O1 counts that element's sites, in the structure's order.", "A U can give moments to a compound with one d electron that really has none, as it does the metal SrVO₃, and VO₂, whose ions really pair."], "caution": "Some of these results are doubtful; see the notes after them.", "values": {"magnetic_order": "antiferromagnetic", "kind_of_order_is_decided_in_this_method": false, "net_moment_μB_per_formula_unit": 0.0, "site_moments_μB": {"V": [0.79, -0.79], "O1": [0.08, -0.08]}, "list_of_orders": [{"order": "the ground state's order (spins opposed in none of the V–V pairs at 3.46 Å and all at 5.43 Å)", "energy_meV_per_magnetic_atom": -1.0}, {"order": "spins opposed in none of the V–V pairs at 3.46 Å and half at 5.43 Å", "energy_meV_per_magnetic_atom": -0.7}, {"order": "parallel spins", "energy_meV_per_magnetic_atom": 0}, {"order": "spins opposed in half of the V–V pairs at 3.46 Å and all at 5.43 Å", "energy_meV_per_magnetic_atom": 1.5}, {"order": "spins opposed in all of the V–V pairs at 3.46 Å and all at 5.43 Å", "energy_meV_per_magnetic_atom": 3.4}]}, "structure": {"cell": {"a": 6.534, "b": 8.67, "c": 6.91, "beta": 113.41}, "sites": [["Ca", "4e", 0, 0.3318, 0.25], ["V", "4a", 0, 0, 0], ["Si", "4e", 0, 0.6822, 0.25], ["O", "4e", 0, 0.0637, 0.25], ["O", "8f", 0.1037, 0.2111, 0.6155], ["O", "8f", 0.1854, 0.4346, 0.911]], "relaxed_in": "r²SCAN+U (U = 1 eV on V)", "starting_structure": "a calculated one from the Materials Project"}, "ground_state": {"method": "r²SCAN+U", "program": "dft", "energy_above_hull_meV_per_atom": 0}, "notes_on_the_results": {"notes": ["By their coarse meshes of k-points, the list's energies can be several meV off.", "The magnetic order is undecided, since the lowest states are too close to rank with confidence. One of them has a net moment of 1.0 μB per formula unit, and the values are for another. Spins are parallel out to 3.46 Å, and opposed in all of the V–V pairs at 5.43 Å and in all at 5.69 Å. The spins form alternating (010) layers, 4.3 Å apart. The pairs that O bridges at over 140° are V–O–V at 3.46 Å (145°), all parallel.", "This is the lowest state found from ten collinear starts. The list's distances and energies, per V, are from rougher runs with fewer k-points, on the structure relaxed from parallel spins. With the full k-points, and relaxed only where that promised a gain, this state lies 1.0 meV per V below parallel spins. Relaxing this order promised next to no gain, so its structure is the one to which the parallel start relaxed. The gap depends on the order: in r²SCAN+U and on the same k-points, another state, with a net moment of 1.0 μB per formula unit, has a gap that is 0.28 eV narrower. The list leaves out further states, from +2.3 up.", "The electrons with a U may settle in several states, and this is the lowest that a search found in this cell."]}}